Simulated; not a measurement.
{"formula": "Sr2RhAl2", "space_group": "R-3m", "property": "relaxed structure and formation energy", "method": {"name": "r²SCAN", "program": "dft", "known_error": "On alloys and other crystals with few anions or none in our tests, it missed measured formation enthalpies by 0.05 eV per atom and volumes by 1.5% on average. Its competing phases and elements may have used any of our builds. Put on one zero, their energies agreed within 0.13 meV per atom in nine of ten, but about one magnetic run in fifty ended in another state."}, "notes": ["A learned potential took the relaxation's first steps, and DFT finished it. No distortion of lower symmetry was looked for, except any that an order of spins or orbitals brings, so the crystal may be unstable against one.", "The hull is built from a list of measured and predicted phases of these elements, in the same method. Most of those were relaxed by a learned potential and then loosely by DFT, which in a few left the potential's cell as it was.", "In our tests the cohesive energies of 22 transition metals missed by 0.4 eV per atom on average, and a compound carries its elements' errors in proportion.", "The states at the Fermi level are averaged over about 0.1 eV.", "The formation energy is relative to fcc Sr (ferromagnetic in r²SCAN, unlike the real metal; the moments lower that metal by about 8 meV per Sr atom), fcc Rh and fcc Al.", "Our list of phases has no other structure of this formula, so none was compared.", "r²SCAN can give a metal moments that are too large, or that the real one lacks, and can choose the wrong order."], "values": {"formation_energy_eV_per_atom": -0.496, "energy_above_hull_meV_per_atom": 75, "cohesive_energy_eV_per_atom": 3.74, "band_gap_eV": 0.0, "states_at_fermi_level_per_eV_per_atom": 0.39, "unenhanced_sommerfeld_coefficient_mJ_per_K2_per_mol_of_atoms": 0.92, "density_g_per_cm3": 3.63, "volume_Å3_per_atom": 30.36, "magnetic_order": "antiferromagnetic", "kind_of_order_is_decided_in_this_method": true, "net_moment_μB_per_formula_unit": 0.0, "dimensions_of_bonding": 3, "is_polar": false, "nearest_neighbours_Å": {"Rh–Al": 2.53, "Sr–Al": 3.28}, "neighbours": {"Sr": "4 Al (1 at 3.28 and 3 at 3.36 Å), 3 Rh at 3.72 Å and 1 Sr at 3.99 Å", "Rh": "6 Al at 2.53 Å", "Al": "3 Rh at 2.53 Å, 3 Al at 2.67 Å and 4 Sr (1 at 3.28 and 3 at 3.36 Å)"}, "lowest_mixture_of_other_formulas": [{"formula": "Sr8Al7", "space_group": "P2_13", "share_of_atoms": 0.429, "formation_energy_eV_per_atom": -0.244, "structure_is_from": "the Materials Project"}, {"formula": "RhAl", "space_group": "Pm-3m", "share_of_atoms": 0.4, "formation_energy_eV_per_atom": -1.167, "structure_is_from": "the Materials Project"}, {"formula": "Sr", "share_of_atoms": 0.171}], "energy_above_that_mixture_meV_per_atom": 75}, "structure": {"cell": {"a": 4.287, "c": 28.611}, "sites": [["Sr", "6c", 0, 0, 0.4303], ["Rh", "3a", 0, 0, 0], ["Al", "6c", 0, 0, 0.3156]], "relaxed_in": "r²SCAN", "before_relaxation": {"source": "a calculated one from the Alexandria database", "space_group": "R-3m", "cell": {"a": 4.316, "c": 28.644}, "sites": [["Sr", "6c", 0, 0, 0.4296], ["Rh", "3a", 0, 0, 0], ["Al", "6c", 0, 0, 0.3151]]}}, "run_times": {"relaxation_and_ground_state": ["The learned potential PET-MAD, first guess at the structure, which DFT may not use (5 atoms): 9 s on 4 vCPUs (Intel Xeon).", "r²SCAN single point, 5 runs: from 4 s (5 atoms, 256 k-points, light settings) to 20 s (5 atoms, 722 k-points, spin-polarised) on 4 vCPUs (Intel Xeon), summing to 52 s.", "r²SCAN single point, 3 runs (10 atoms, spin-polarised): from 7 s (128 k-points, light settings) to 11 s (361 k-points) on 16 vCPUs (Intel Xeon), summing to 28 s.", "r²SCAN relaxation, 2 runs (spin-polarised): 11 s (5 atoms, 338 k-points, 7 steps) and 11 s (10 atoms, 169 k-points, 6 steps) on 16 vCPUs (Intel Xeon).", "r²SCAN relaxation (10 atoms, 169 k-points, spin-polarised, 5 steps): 2.8 min on 16 vCPUs (Intel Xeon).", "r²SCAN single point, 2 runs (10 atoms, 361 k-points, spin-polarised): 57 to 58 s each on 16 vCPUs (Intel Xeon).", "r²SCAN single point with band energies (10 atoms, 361 k-points, bands at 88 k-points, spin-polarised): 33 s on 16 vCPUs (Intel Xeon).", "Together these used 1.7 vCPU-hours."]}}